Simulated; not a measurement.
{"formula": "Li2FeGeO4", "space_group": "Pmn2_1", "property": "magnetic ordering temperature, exchange couplings and magnons", "method": {"name": "r²SCAN+U (U = 2.5 eV on Fe) fit to collinear orders' energies, with a classical Monte Carlo", "program": "The DFT code and UppASD 6.0.2", "known_error": "On oxides and fluorides with a U it was mostly too low, and came within a quarter of the measured ordering temperature for 7 of 9 in our first test but only 1 of 11 in a second, where it gave 0.1 to 2 times the measured one, and it was far too high for a ferromagnetic iodide."}, "notes": ["The couplings are from the energies of collinear orders, with the relaxed crystal held. 18 runs were made, in cells of up to 32 atoms. The k-meshes have 27 to 54 points.", "The magnons are from linear spin-wave theory without anisotropy.", "The Curie–Weiss temperature is much rougher than an ordering temperature, and can have the wrong sign where couplings compete.", "A coupling's neighbours are the number of such pairs that an atom of its first site has, on average.", "With the same couplings, quantum spins S would have mean-field and Curie–Weiss temperatures (S + 1)/S times as large as these classical ones.", "With a U the couplings and magnons may still be too strong. Classical spins order too low, which can hide that in the temperature.", "The remaining notes are on the crystal's structure and ground state.", "In our tests on oxides, the gap in r²SCAN with a U missed measured ones by 0.5 eV on average, and was about as often too wide as too narrow.", "r²SCAN+U can choose the wrong magnetic order, or give one to a crystal that really has none."], "caution": "The crystal's structure or ground state is in some doubt; see the notes after the results.", "structure": {"cell": {"a": 6.437, "b": 5.41, "c": 5.007}, "sites": [["Li", "4b", 0.2497, 0.1683, 0], ["Fe", "2a", 0, 0.6854, 0.007], ["Ge", "2a", 0, 0.3324, 0.4919], ["O", "2a", 0, 0.3258, 0.1403], ["O", "2a", 0, 0.644, 0.5958], ["O", "4b", 0.2243, 0.1787, 0.6073]], "relaxed_in": "r²SCAN+U (U = 2.5 eV on Fe)", "starting_structure": "a calculated one from the Materials Project"}, "values": {"neel_temperature_K": 8.5, "mean_field_temperature_K": 15, "curie_weiss_temperature_K": -15, "model_keeps_the_order": true, "magnon_bandwidth_meV": 2.4, "fastest_magnon_speed_km_per_s": 1.3, "slowest_magnon_speed_km_per_s": 0.42, "mean_spins_with_what_they_induce_μB": {"Fe": 4.0}, "chief_couplings": [{"pair": "Fe–Fe", "distance_Å": 4.54, "neighbours": 4, "spins": "half opposed", "J_meV": 0.11}, {"pair": "Fe–Fe", "distance_Å": 5.01, "neighbours": 2, "spins": "opposed", "J_meV": -1.53}, {"pair": "Fe–Fe", "distance_Å": 5.31, "neighbours": 4, "spins": "half opposed", "J_meV": -0.2}, {"pair": "Fe–Fe", "distance_Å": 5.41, "neighbours": 2, "spins": "parallel", "J_meV": 0.12}, {"pair": "Fe–Fe", "distance_Å": 6.44, "neighbours": 2, "spins": "opposed", "J_meV": -0.33}, {"pair": "Fe–Fe", "distance_Å": 7.37, "neighbours": 2, "spins": "opposed", "J_meV": -0.03}]}, "ground_state": {"method": "r²SCAN+U", "program": "dft", "energy_above_hull_meV_per_atom": 0, "magnetic_order": "antiferromagnetic"}, "notes_on_the_results": {"notes": ["They are fitted to E = −Σ J e·e over pairs of unit vectors, so a positive J favours parallel spins. There are 7 couplings, out to 8.2 Å, which take in those of longer bonds. Of the couplings, 1 is too small to tell from none, and taken as none. The fit has no separate term for one bond within that reach, at 7.37 Å, so its coupling is either missing or taken in by others. The fit misses the energies by 0.02 meV per spin, where those energies span 4.6 meV per spin.", "All of one atom's couplings add up to: Fe +4.01 meV. In such a sum each counts as positive where it favours this order. In the model, parallel spins lie 4.0 meV per spin above this order, with the structure held.", "In the model this order is stable against every small turn, so no spiral, canting or other order lies lower.", "The remaining notes are on the crystal's structure and ground state.", "The lowest calculated mixture of competing phases rests on the fitted energy of Fe, with which that metal's compounds are usually off by 0.1 eV for each of its atoms, and seldom by over 0.3. Alloys and other metal-rich compounds of Fe are left out in r²SCAN+U, and one of them might lower the mixture."]}, "run_times": {"this_property": ["r²SCAN+U single point, 7 runs (32 atoms, spin-polarised): from 7 s (32 k-points) to 17 s (3×3×3 k-mesh) on 16 vCPUs, summing to 72 s.", "r²SCAN+U single point, 11 runs (spin-polarised): from 25 s (16 atoms, 54 k-points) to 63 s (32 atoms, 36 k-points) on 4 vCPUs (Intel Xeon), summing to 8.7 min.", "UppASD, classical Heisenberg Monte Carlo temperature scan with the model's ground state and spin waves (4 spins and 32 couplings per cell, supercells of some thousands of spins): 17 s on 16 vCPUs (AMD EPYC).", "Together these used 59 vCPU-minutes."]}}